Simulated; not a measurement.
{"formula": "FeRh4IrPt2", "space_group": "P2/m", "property": "relaxed structure and formation energy", "method": {"name": "r²SCAN", "program": "dft", "known_error": "On magnetic metals in our tests, it missed measured formation enthalpies by 0.08 eV per atom and volumes by 2% on average. Its competing phases and elements may have used any of our builds. Put on one zero, their energies agreed within 0.13 meV per atom in nine of ten, but about one magnetic run in fifty ended in another state."}, "notes": ["A learned potential took the relaxation's first steps, and DFT finished it. No distortion of lower symmetry was looked for, except any that an order of spins or orbitals brings, so the crystal may be unstable against one.", "The values with spin–orbit coupling rest on a further run, with no atom moved and the spins started along c. All the others leave it out.", "The hull is built from a list of measured and predicted phases of these elements, in the same method. Most of those were relaxed by a learned potential and then loosely by DFT, which in a few left the potential's cell as it was.", "In our tests the cohesive energies of 22 transition metals missed by 0.4 eV per atom on average, and a compound carries its elements' errors in proportion.", "The states at the Fermi level are averaged over about 0.1 eV.", "A label such as Rh1 counts that element's sites, in the structure's order.", "Our list of phases has no other structure of this formula, so none was compared.", "r²SCAN puts the magnetic metals Cr, Fe and Co too low in energy beside many of their compounds, so one that has been made can seem unstable, most of all where that element is among its competing phases. In our tests, the formation energies of CoSb, Co₂P, Zr₂Co, HfCo₂, FeGe, FeSi and Cr₃Si lay about 0.1 to 0.2 eV per atom above measured ones, but those of Pt's alloys with Cr or Fe (CrPt₃, FePt, FePt₃ and Fe₃Pt) lay about as far below.", "r²SCAN can give a metal moments that are too large, or that the real one lacks, and can choose the wrong order."], "values": {"formation_energy_eV_per_atom": -0.083, "energy_above_hull_meV_per_atom": 63, "cohesive_energy_eV_per_atom": 5.7, "band_gap_eV": 0.0, "states_at_fermi_level_per_eV_per_atom": 0.97, "unenhanced_sommerfeld_coefficient_mJ_per_K2_per_mol_of_atoms": 2.29, "density_g_per_cm3": 15.5, "volume_Å3_per_atom": 14.06, "magnetic_order": "antiferromagnetic", "kind_of_order_is_decided_in_this_method": true, "net_moment_μB_per_formula_unit": 0.0, "formation_energy_with_spin_orbit_eV_per_atom": -0.084, "band_gap_with_spin_orbit_eV": 0.0, "states_at_fermi_level_with_spin_orbit_per_eV_per_atom": 0.98, "dimensions_of_bonding": 3, "is_polar": false, "nearest_neighbours_Å": {"Fe–Rh": 2.62, "Rh–Ir": 2.64, "Pt–Pt": 2.7}, "neighbours": {"Fe": "6 Rh (4 at 2.62 and 2 at 2.66 Å), 4 Ir at 2.70 Å and 2 Fe at 2.72 Å [cuboctahedron]", "Rh1": "2 Ir at 2.64 Å, 1 Fe at 2.66 Å, 6 Rh (2 at 2.69, 2 at 2.71 and 2 at 2.72 Å) and 3 Pt at 2.78 Å [cuboctahedron]", "Rh2": "2 Fe at 2.62 Å, 1 Ir at 2.65 Å, 6 Rh (2 at 2.69, 2 at 2.71 and 2 at 2.72 Å) and 3 Pt (1 at 2.79 and 2 at 2.80 Å) [cuboctahedron]", "Ir": "6 Rh (4 at 2.64 and 2 at 2.65 Å), 4 Fe at 2.70 Å and 2 Ir at 2.72 Å [cuboctahedron]", "Pt1": "6 Pt (4 at 2.70 and 2 at 2.72 Å) and 6 Rh (4 at 2.78 and 2 at 2.79 Å) [cuboctahedron]", "Pt2": "6 Pt (4 at 2.70 and 2 at 2.72 Å) and 6 Rh (2 at 2.78 and 4 at 2.80 Å) [cuboctahedron]"}, "lowest_mixture_of_other_formulas": [{"formula": "FeRhPt2", "space_group": "P4/mmm", "share_of_atoms": 0.5, "formation_energy_eV_per_atom": -0.27, "structure_is_from": "OQMD"}, {"formula": "Rh4Ir", "space_group": "I4/m", "share_of_atoms": 0.312, "formation_energy_eV_per_atom": -0.018, "structure_is_from": "Alexandria"}, {"formula": "Rh2Ir", "space_group": "Immm", "share_of_atoms": 0.188, "formation_energy_eV_per_atom": -0.025, "structure_is_from": "Alexandria"}], "energy_above_that_mixture_meV_per_atom": 63}, "structure": {"cell": {"a": 4.662, "b": 2.72, "c": 9.016, "beta": 100.38}, "sites": [["Fe", "1a", 0, 0, 0], ["Rh", "2m", 0.2562, 0, 0.7596], ["Rh", "2n", 0.2401, 0.5, 0.2381], ["Ir", "1e", 0.5, 0.5, 0], ["Pt", "1f", 0, 0.5, 0.5], ["Pt", "1g", 0.5, 0, 0.5]], "relaxed_in": "r²SCAN", "before_relaxation": {"source": "a calculated one from the Alexandria database", "space_group": "P2/m", "cell": {"a": 4.713, "b": 2.738, "c": 9.076, "beta": 100.23}, "sites": [["Fe", "1a", 0, 0, 0], ["Rh", "2m", 0.2543, 0, 0.7601], ["Rh", "2n", 0.242, 0.5, 0.2376], ["Ir", "1e", 0.5, 0.5, 0], ["Pt", "1f", 0, 0.5, 0.5], ["Pt", "1g", 0.5, 0, 0.5]]}}, "notes_on_the_results": {"notes": ["The formation energy is relative to ferromagnetic bcc Fe, fcc Rh, fcc Ir and fcc Pt."]}, "run_times": {"relaxation_and_ground_state": ["The learned potential PET-OMat, first guess at the structure, which DFT may not use (8 atoms): 10 s on 4 vCPUs (AMD EPYC).", "r²SCAN single point, 2 runs (8 atoms): 28 s (420 k-points, light settings) and 29 s (84 k-points, spin-polarised) on 4 vCPUs (Intel Xeon).", "r²SCAN single point, 18 runs (spin-polarised): from 8 s (8 atoms, 432 k-points, light settings) to 36 s (32 atoms, 108 k-points, light settings) on 16 vCPUs, summing to 5.2 min.", "r²SCAN relaxation, 4 runs (spin-polarised): from 14 s (8 atoms, 336 k-points, 5 steps) to 52 s (16 atoms, 432 k-points, 4 steps) on 16 vCPUs (AMD EPYC), summing to 2.2 min.", "r²SCAN single point with band energies (16 atoms, 432 k-points, bands at 248 k-points, spin-polarised): 99 s on 16 vCPUs (Intel Xeon).", "r²SCAN single point with density of states (16 atoms, 90 k-points, 720-point k-mesh for the density of states, spin-polarised): 36 s on 16 vCPUs (AMD EPYC).", "r²SCAN+SOC single point with density of states (16 atoms, 90 k-points, 720-point k-mesh for the density of states): 1.9 min on 16 vCPUs (AMD EPYC).", "Together these used 3.2 vCPU-hours."]}}